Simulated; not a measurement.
{"formula": "Y3Co4Ga4", "space_group": "I-43m", "property": "magnetic ground state among collinear orders", "method": {"name": "r²SCAN", "program": "dft", "known_error": "On metals of V to Ni other than oxides and halides in our tests, it told rightly whether a magnet has a net moment or is an antiferromagnet in 82 of 96, made strong magnets' net moments 14% too large on average, and gave moments to 13 of 22 that have no magnetic order. Its competing phases and elements may have used any of our builds. Put on one zero, their energies agreed within 0.13 meV per atom in nine of ten, but about one magnetic run in fifty ended in another state."}, "notes": ["The moments are spins alone, and a site's is that within a sphere whose radius is about 0.4 of its atom's shortest bond.", "r²SCAN puts the magnetic metals Cr, Fe and Co too low in energy beside many of their compounds, so one that has been made can seem unstable, most of all where that element is among its competing phases.", "Plain r²SCAN's moments in the antiferromagnetic metals that we tested were about right where the measured ones are large, but 1 to 2 μB too high where those are about 2 μB or less. Plain r²SCAN also gives moments, small or large, to many metals that have no magnetic order."], "caution": "Some of these results are doubtful; see the notes after them.", "structure": {"cell": {"a": 7.276}, "sites": [["Y", "6b", 0, 0.5, 0.5], ["Co", "8c", 0.1203, 0.1203, 0.1203], ["Ga", "8c", 0.3021, 0.3021, 0.3021]], "relaxed_in": "r²SCAN", "starting_structure": "a calculated one from the Alexandria database"}, "values": {"magnetic_order": "antiferromagnetic", "kind_of_order_is_decided_in_this_method": true, "net_moment_μB_per_formula_unit": 0.0, "site_moments_μB": {"Co": [1.21, -1.21, 0.96, -0.96]}, "list_of_orders": [{"order": "the ground state's order (spins opposed in 2/3 of the Co–Co pairs at 2.43 Å, half at 4.50 Å and 2/3 at 5.77 Å)", "energy_meV_per_magnetic_atom": -18.2}, {"order": "spins opposed in 2/3 of the Co–Co pairs at 2.43 Å, half at 4.50 Å and 1/3 at 5.77 Å (0.6 to 1.0 μB on Co)", "energy_meV_per_magnetic_atom": -13.1}, {"order": "spins opposed in 2/3 of the Co–Co pairs at 2.43 Å, 2/3 at 4.50 Å and 2/3 at 5.77 Å", "energy_meV_per_magnetic_atom": -12.6}, {"order": "spins opposed in 2/3 of the Co–Co pairs at 2.43 Å, 1/3 at 4.50 Å and 2/3 at 5.77 Å (0.8 μB on Co)", "energy_meV_per_magnetic_atom": -10.7}, {"order": "no moments", "energy_meV_per_magnetic_atom": 0}]}, "ground_state": {"method": "r²SCAN", "program": "dft", "energy_above_hull_meV_per_atom": 78}, "notes_on_the_results": {"notes": ["By their coarse meshes of k-points, the list's energies can be several meV off.", "Spins are opposed in 2/3 of the Co–Co pairs at 2.48 Å. The spins form alternating (110) layers, 1.2 to 2.7 Å apart.", "This is the lowest state found from nine collinear starts. The list's distances and energies, per Co, are from rougher runs with fewer k-points, on the structure relaxed from parallel spins. With the two compared states relaxed and with the full k-points, this state lies 34 meV per Co below the state without moments. The list leaves out further states, from −3.8 up.", "In its magnetic order, a distortion strains the crystal by up to 1.1% and shifts atoms by up to 0.04 Å, which is averaged out in the structure that is given."]}}